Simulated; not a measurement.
{"formula": "Tm3Pd4Ge4", "space_group": "Immm", "property": "Bader charges", "method": {"name": "r²SCAN, with Bader's analysis of the density", "program": "our DFT code", "known_error": "In our tests on ten compounds of lanthanides with 4f in the core, our DFT code's charge on the lanthanide was 0.03 to 0.08 e higher than VASP's, and no other element's differed by more."}, "notes": ["Sites are numbered by element in the order of the structure's list, and are given only where an element's atoms differ by 0.05 e or more.", "A Bader charge is not an oxidation state: in a salt it's usually smaller, and in an alloy it also counts how the atoms share the space.", "Our own script averages the atoms' charges, and gives any maximum of the density on a bond between two like atoms of a non-metal or metalloid to those atoms.", "Electrons between the atoms, as in an electride, count as an atom's unless the density has a maximum there.", "The remaining notes are on the crystal's structure and ground state.", "Tm is calculated as trivalent, with its 4f electrons held in the core, so their moment and levels are left out. Its PAW file is pslibrary's, regenerated with an added f projector that was set by agreement with VASP."], "values": {"mean_charges_e": {"Tm": 1.66, "Pd": -0.7, "Ge": -0.55}, "charges_of_unlike_sites_e": {"Ge1": -0.98, "Ge2": -0.12}, "mean_basin_volumes_Å3": {"Tm": 15.2, "Pd": 19.1, "Ge": 19.3}}, "structure": {"cell": {"a": 4.115, "b": 7.029, "c": 13.781}, "sites": [["Tm", "2a", 0, 0, 0], ["Tm", "4j", 0.5, 0, 0.3739], ["Pd", "8l", 0, 0.2986, 0.3246], ["Ge", "4h", 0, 0.1875, 0.5], ["Ge", "4i", 0, 0, 0.2182]], "relaxed_in": "r²SCAN", "starting_structure": "a measured one from the Crystallography Open Database"}, "ground_state": {"method": "r²SCAN", "program": "our DFT code", "energy_above_hull_meV_per_atom": 0, "magnetic_order_without_4f_moments": "none"}, "run_times": {"this_property": ["Our DFT code, r²SCAN single point with Bader charges (11 atoms, 432 k-points): 45 s on 4 vCPUs (AMD EPYC)."]}}